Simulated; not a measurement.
{"formula": "Na3Ce2MnSe6", "space_group": "C2/m", "property": "Bader charges", "method": {"name": "r²SCAN+rVV10, with Bader's analysis of the density", "program": "our DFT code", "known_error": "In our tests on over 100 crystals, our DFT code's and VASP's mean charges of an element differed by 0.01 e in the median, and by about 0.3 e at most, in perchlorates, where our DFT code's match a calculation with all the electrons."}, "notes": ["A Bader charge is not an oxidation state: in a salt it's usually smaller, and in an alloy it also counts how the atoms share the space.", "Our own script averages the atoms' charges, and gives any maximum of the density on a bond between two like atoms of a non-metal or metalloid to those atoms.", "Electrons between the atoms, as in an electride, count as an atom's unless the density has a maximum there.", "The remaining notes are on the crystal's structure and ground state.", "r²SCAN leaves the 4f electron of trivalent Ce at the Fermi level, which can make an insulator a metal. A partly filled 4f shell has several states in r²SCAN, and a calculation can end in one that is up to 0.1 eV per atom above the lowest.", "Without a U, r²SCAN+rVV10 can turn an insulating sulfide or selenide with moments into a metal, as r²SCAN did GaV₄S₈ in our tests, though most such metals had no gap in HSE06 either.", "r²SCAN+rVV10 can give a metal moments that are too large, or that the real one lacks, and can choose the wrong order."], "caution": "The crystal's structure or ground state is in some doubt; see the notes after the results.", "values": {"mean_charges_e": {"Na": 0.86, "Ce": 1.85, "Mn": 1.21, "Se": -1.25}, "mean_basin_volumes_Å3": {"Na": 9.6, "Ce": 19.9, "Mn": 13.3, "Se": 36.8}}, "structure": {"cell": {"a": 7.149, "b": 12.373, "c": 7.247, "beta": 109.27}, "sites": [["Na", "2a", 0, 0, 0], ["Na", "4g", 0, 0.3326, 0], ["Ce", "4h", 0, 0.1668, 0.5], ["Mn", "2d", 0, 0.5, 0.5], ["Se", "4i", 0.2559, 0, 0.7308], ["Se", "8j", 0.2378, 0.3392, 0.7314]], "relaxed_in": "r²SCAN+rVV10", "starting_structure": "a calculated one from the Alexandria database"}, "ground_state": {"method": "r²SCAN+rVV10", "program": "our DFT code", "energy_above_hull_meV_per_atom": 16, "magnetic_order": "antiferromagnetic", "kind_of_order_is_decided_in_this_method": false}, "notes_on_the_results": {"notes": ["The remaining notes are on the crystal's structure and ground state.", "The magnetic order is undecided, since the lowest states are too close to rank with confidence.", "The ground state's Fermi level lies less than 0.1 eV above a gap of about 0.4 eV, with 2 electrons between them for every 24 atoms, and less than 0.1 eV below a gap of about 0.7 eV, with 2 holes between them for every 24 atoms."]}, "run_times": {"this_property": ["Our DFT code, r²SCAN+rVV10 single point with Bader charges (24 atoms, 144 k-points, spin-polarised): 5.4 min on 16 vCPUs (Intel Xeon)."]}}